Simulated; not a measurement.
{"formula": "Si2CN4", "space_group": "Aea2", "property": "a dopant's or impurity's charge states, levels and formation energy", "of": {"defect": "interstitial Pd"}, "series": ["Guests between the atoms in Si2CN4 (Aea2)", "Pd between the atoms in different crystals"], "results": {"r²SCAN": {"method": {"name": "r²SCAN supercell at one k-point, searched from several starting structures in PBEsol, corrected for its size, and set against HSE06's band edges, with the energies of the states that are stable or nearly so from a larger supercell of 168 atoms", "program": "VASP 6.6.1 for the supercells and the alignment of the band edges, and our DFT code for the host's permittivities, gap in HSE06 and competing phases, with our own scripts for the search, the relaxations and the size correction", "known_error": "As it's run here, against 10 measured levels of interstitials (all in Si or Ge), this method was 0.08 eV off on average, or 7% of the gap (18% at worst), where guessing mid-gap is 27% off. Any that it didn't find in the gap (2) count as at its edge. That passed our mark. As it's run here, against 33 measured levels of 4d and 5d metals on a site (21 in Si or Ge), this method was 0.18 eV off on average, or 14% of the gap (35% at worst), and mostly too high, where guessing mid-gap is 26% off. Any that it didn't find in the gap (5) count as at its edge. That passed our mark. The tests of the method as it's run here weren't blind: the calculation, and our rules for which values count, were refined after results on those cases had been seen, though nothing was fitted to them. Formation energies were checked only for 8 interstitial 3d metals in Si, and were 0.43 eV (16%) from measured ones on average, and mostly too low.", "formation_energies": "They are VASP's, all shifted by under 0.01 eV, which is our DFT code's difference from it on single points at a charge of 0, each with its own elements. That is because VASP's PAW files here are lighter."}, "values": {"host_band_gap_in_HSE06_eV": 5.77, "stable_charges": [2, 1, 0, -1, -2], "transition_levels": [{"charges": "+2/+1", "above_valence_band_eV": 1.01, "below_conduction_band_eV": 4.76}, {"charges": "+1/0", "above_valence_band_eV": 2.3, "below_conduction_band_eV": 3.48}, {"charges": "0/-1", "above_valence_band_eV": 4.03, "below_conduction_band_eV": 1.75}, {"charges": "-1/-2", "above_valence_band_eV": 4.03, "below_conduction_band_eV": 1.74}], "formation_energy_with_fermi_level_at_valence_band_top_eV": {"+3": -0.24, "+2": -0.82, "+1": 0.19, "0": 2.49, "-1": 6.51, "-2": 10.55, "-3": 16.43, "-4": 22.6}, "formation_energy_with_fermi_level_in_mid_gap_eV": 2.49, "growth_for_these_energies": {"favours_the_defect": "most", "chemical_potentials_from_elements_at_0_K_eV": {"Pd": 0.0}, "in_equilibrium_with": ["elemental Pd"]}, "unpaired_electrons": {"+2": 0, "+1": 1, "0": 0, "-1": 1, "-2": 0}, "capture_of_a_carrier": {"charge_before": 1, "captures": "electron", "zero_phonon_line_eV": 3.48, "relaxation_energy_eV": 1.3, "mean_phonon_energy_meV": null, "huang_rhys_factor": null, "classical_barrier_to_nonradiative_capture_eV": null, "emission_peak_if_radiative_eV": 2.17, "emission_width_at_300_K_eV": null}}, "bader_charges": {"method": "Bader's partition of r²SCAN's density in our DFT code, on VASP's structures and spins, in units of e. They are usually much smaller than formal charges.", "by_the_cell's_charge": {"+2": {"guest": 0.8, "nearest_neighbours": [{"element": "N", "count": 4, "mean_charge": -1.62, "in_the_perfect_crystal": -1.81}]}, "+1": {"guest": 0.57, "nearest_neighbours": [{"element": "C", "count": 2, "mean_charge": 1.86, "in_the_perfect_crystal": 1.94}, {"element": "N", "count": 5, "mean_charge": -1.87, "in_the_perfect_crystal": -1.93}]}, "0": {"guest": 0.21, "nearest_neighbours": [{"element": "Si", "count": 1, "mean_charge": 3.22, "in_the_perfect_crystal": 3.25}, {"element": "C", "count": 2, "mean_charge": 1.7, "in_the_perfect_crystal": 1.94}, {"element": "N", "count": 2, "mean_charge": -1.71, "in_the_perfect_crystal": -1.81}]}, "−1": {"guest": 0.32, "nearest_neighbours": [{"element": "C", "count": 3, "mean_charge": 1.52, "in_the_perfect_crystal": 1.94}, {"element": "N", "count": 2, "mean_charge": -1.77, "in_the_perfect_crystal": -1.81}]}, "−2": {"guest": 0.32, "nearest_neighbours": [{"element": "C", "count": 3, "mean_charge": 1.38, "in_the_perfect_crystal": 1.94}, {"element": "N", "count": 2, "mean_charge": -1.82, "in_the_perfect_crystal": -1.81}]}}}, "second_code": {"method": "Our DFT code repeated the stable states in r²SCAN as single points on VASP's structures and spins, with its own PAW files and its own energies of the elements. It then searched each for a lower electronic state, with the spin free and the atoms held. The structures, the band edges, any change in a larger supercell and any hydrogen-like estimate are taken from the first calculation, so those aren't checked.", "levels_above_valence_band": {"(+2/+1)": {"VASP_eV": 1.01, "dft_eV": 1.01, "difference_as_percent_of_the_gap": 0.0}, "(+1/0)": {"VASP_eV": 2.3, "dft_eV": 2.32, "difference_as_percent_of_the_gap": 0.4}, "(0/−1)": {"VASP_eV": 4.03, "dft_eV": 4.09, "difference_as_percent_of_the_gap": 1.1}, "(−1/−2)": {"VASP_eV": 4.03, "dft_eV": 4.04, "difference_as_percent_of_the_gap": 0.2}}, "formation_energy_from_the_elements_in_mid_gap": {"VASP_eV": 2.49, "dft_eV": 2.49, "difference_as_percent": -0.2}, "search_by_charge": {"+2": "It found no state more than 0.05 eV lower.", "+1": "It found no state more than 0.05 eV lower.", "0": "It found no state more than 0.05 eV lower.", "−1": "It found no state more than 0.05 eV lower.", "−2": "It found no state more than 0.05 eV lower."}}, "g0w0": {"method": "Our DFT code ran G₀W₀ from r²SCAN, without spin–orbit coupling, on the host's own cell, with a k-mesh of 3×3×3, and on the defect's closed shells, with the supercell's 84 sites and one k-point. A closed shell's quasiparticle gives the level with the atoms held, and our own code corrects that for the cell's size, taking its charge as a point. VASP's energy of the relaxation that follows is added where an electron leaves, and subtracted where one arrives. A level that takes several electrons at once is the mean of its steps. These levels weren't converged in the cell's size or checked against measurements, and a d or f level can depend strongly on the functional from which G₀W₀ starts.", "host's_gap_eV": 7.07, "levels": {"(+2/+1)": {"r²SCAN's_level_as_percent_of_HSE06's_gap": 18, "G₀W₀'s_level_above_its_valence_band_eV": 1.39, "as_percent_of_its_gap": 20, "steps": [{"from_charge": 2, "to_charge": 1, "G₀W₀'s_level_with_the_atoms_held_eV": 2.17, "r²SCAN's_relaxation_energy_eV": 0.84, "change_in_a_larger_supercell_eV": 0.05}]}, "(+1/0)": {"r²SCAN's_level_as_percent_of_HSE06's_gap": 40, "G₀W₀'s_level_above_its_valence_band_eV": 2.82, "as_percent_of_its_gap": 40, "steps": [{"from_charge": 0, "to_charge": 1, "G₀W₀'s_level_with_the_atoms_held_eV": 1.34, "r²SCAN's_relaxation_energy_eV": 1.45, "change_in_a_larger_supercell_eV": 0.03}]}, "(0/−1)": {"r²SCAN's_level_as_percent_of_HSE06's_gap": 70, "G₀W₀'s_level_above_its_valence_band_eV": 4.76, "as_percent_of_its_gap": 67, "steps": [{"from_charge": 0, "to_charge": -1, "G₀W₀'s_level_with_the_atoms_held_eV": 6.51, "r²SCAN's_relaxation_energy_eV": 1.74, "change_in_a_larger_supercell_eV": -0.01}]}, "(−1/−2)": {"r²SCAN's_level_as_percent_of_HSE06's_gap": 70, "G₀W₀'s_level_above_its_valence_band_eV": 4.73, "as_percent_of_its_gap": 67, "steps": [{"from_charge": -2, "to_charge": -1, "G₀W₀'s_level_with_the_atoms_held_eV": 3.96, "r²SCAN's_relaxation_energy_eV": 0.77}]}}}}, "HSE06": {"method": {"name": "HSE06 supercell at one k-point, with the atoms relaxed from where r²SCAN left them after a search in PBEsol, and also from where the other hybrid did, and corrected for its size, with r²SCAN's changes of energy in a larger supercell of 168 atoms", "program": "Our DFT code, after the semilocal runs in VASP 6.6.1, with our own scripts for the search, the relaxations and the size correction", "known_error": "As it's run here, against 9 measured levels of interstitials (all in Si or Ge), this method was 0.13 eV off on average, or 12% of the gap (28% at worst), where guessing mid-gap is 26% off. Any that it didn't find in the gap (2) count as at its edge. That missed our pass mark, since it lacked over a fifth of the levels. It gave no value for 1 more. As it's run here, against 33 measured levels of 4d and 5d metals on a site (21 in Si or Ge), this method was 0.12 eV off on average, or 10% of the gap (32% at worst), and mostly too high, where guessing mid-gap is 26% off. Any that it didn't find in the gap (6) count as at its edge. That passed our mark. The tests of the method as it's run here weren't blind: the calculation, and our rules for which values count, were refined after results on those cases had been seen, though nothing was fitted to them."}, "values": {"host_band_gap_eV": 5.78, "stable_charges": [2, 1, 0, -1, -2], "transition_levels": [{"charges": "+2/+1", "above_valence_band_eV": 0.88, "below_conduction_band_eV": 4.9}, {"charges": "+1/0", "above_valence_band_eV": 2.38, "below_conduction_band_eV": 3.4}, {"charges": "0/-1", "above_valence_band_eV": 4.25, "below_conduction_band_eV": 1.53}, {"charges": "-1/-2", "above_valence_band_eV": 4.28, "below_conduction_band_eV": 1.5}], "capture_of_a_carrier": {"charge_before": 1, "captures": "electron", "zero_phonon_line_eV": 3.4, "relaxation_energy_eV": 1.3, "mean_phonon_energy_meV": null, "huang_rhys_factor": null, "classical_barrier_to_nonradiative_capture_eV": null, "emission_peak_if_radiative_eV": 2.11, "emission_width_at_300_K_eV": null}}}, "DD-RSH-CAM": {"method": {"name": "DD-RSH-CAM supercell at one k-point, with the atoms relaxed from where r²SCAN left them after a search in PBEsol, and also from where the other hybrid did, and corrected for its size, with r²SCAN's changes of energy in a larger supercell of 168 atoms", "program": "Our DFT code, after the semilocal runs in VASP 6.6.1, with our own scripts for the search, the relaxations and the size correction", "known_error": "As it's run here, against 9 measured levels of interstitials (all in Si or Ge), this method was 0.23 eV off on average, or 20% of the gap (54% at worst), and mostly too high, where guessing mid-gap is 26% off. Any that it didn't find in the gap (2) count as at its edge. That missed our pass mark, since it lacked over a fifth of the levels. It gave no value for 1 more. As it's run here, against 31 measured levels of 4d and 5d metals on a site (21 in Si or Ge), this method was 0.17 eV off on average, or 13% of the gap (32% at worst), and mostly too high, where guessing mid-gap is 25% off. Any that it didn't find in the gap (6) count as at its edge. That passed our mark. It gave no value for 2 more. The tests of the method as it's run here weren't blind: the calculation, and our rules for which values count, were refined after results on those cases had been seen, though nothing was fitted to them."}, "values": {"host_band_gap_eV": 7.46, "stable_charges": [2, 1, 0, -1, -2, -3, -4], "transition_levels": [{"charges": "+2/+1", "above_valence_band_eV": 1.31, "below_conduction_band_eV": 6.15}, {"charges": "+1/0", "above_valence_band_eV": 3.76, "below_conduction_band_eV": 3.7}, {"charges": "0/-1", "above_valence_band_eV": 5.44, "below_conduction_band_eV": 2.02}, {"charges": "-1/-2", "above_valence_band_eV": 5.65, "below_conduction_band_eV": 1.81}, {"charges": "-2/-3", "above_valence_band_eV": 6.75, "below_conduction_band_eV": 0.71}, {"charges": "-3/-4", "above_valence_band_eV": 7.02, "below_conduction_band_eV": 0.44}], "capture_of_a_carrier": {"charge_before": 0, "captures": "hole", "zero_phonon_line_eV": 3.76, "relaxation_energy_eV": 1.69, "mean_phonon_energy_meV": null, "huang_rhys_factor": null, "classical_barrier_to_nonradiative_capture_eV": null, "emission_peak_if_radiative_eV": 2.08, "emission_width_at_300_K_eV": null}}}}, "agreement": "The functionals r²SCAN, HSE06 and DD-RSH-CAM agree that this defect can turn positive (a donor level) or negative (an acceptor level), but not on its charges: in r²SCAN and HSE06 it is stable at a charge of +2, +1, 0, −1 and −2; in DD-RSH-CAM at +2, +1, 0, −1, −2, −3 and −4. A level counts here however deep it is, and needn't dope the crystal. Of the levels that can be compared, (+1/0) differs most: r²SCAN, HSE06 and DD-RSH-CAM put it 40%, 41% and 50% of the way up their gaps, and differ by 10% of the gap. These results aren't independent: the hybrids start from r²SCAN's structures and spins, or from each other's, and try no other charge, and r²SCAN takes HSE06's band edges.", "formation_energy_from_the_elements_in_mid_gap": {"about": "The guest comes from its element at 0 K, and any atom that it replaces returns to its own, so no compound limits their chemical potentials. The Fermi level is in the middle of HSE06's gap, and each method has its own lowest charge there. The elements have r²SCAN's structures and magnetic orders in each method, but for weak moments and moves worth under 0.05 eV, and any change that r²SCAN found in a larger supercell is added in each. Unless it's noted otherwise, the r²SCAN and rev-vdW-DF2 values are VASP's, shifted by our DFT code's difference from it on single points in r²SCAN. The HSE06 value comes from the same code and supercells as its levels, with no dispersion forces. The rev-vdW-DF2 value comes from single points in VASP on r²SCAN's structures and spins, at each charge within 0.5 eV of the lowest in r²SCAN. HSE06's and rev-vdW-DF2's formation energies haven't been checked against measurements. HSE06's value rests on elemental Pd, and a hybrid is poorly suited to a metal with partly filled d bands.", "r²SCAN": {"program": "VASP, shifted towards our DFT code", "charge": 0, "energy_eV": 2.49}, "HSE06": {"program": "our DFT code", "charge": 0, "energy_eV": 2.23, "by_charge_with_fermi_level_at_valence_band_top_eV": {"+2": -1.03, "+1": -0.15, "0": 2.23, "−1": 6.48, "−2": 10.76}}, "rev-vdW-DF2": {"program": "VASP, shifted towards our DFT code", "charge": 0, "energy_eV": 2.39}, "agreement": {"on_the_sign": "they agree", "spread_eV": 0.26, "spread_as_percent_of_the_mean_size": 11}}, "explaining_quantities": {"about": "These are for the first supercell, and the charges that came out stable, except those whose energy is only an estimate. Each functional relaxes from the last one's structure, and stops once it's predicted to gain under 8 meV more (16 in r²SCAN, after its first step), so distances may be a few hundredths of an Å off its own minimum, or still the last one's. One k-point can split bonds that should be equal, by as much as 6% for a soft centre in a narrow gap, and so a splitting of that size doesn't show a real distortion. A guest's move off its site may be false too. Orbitals are Kohn–Sham ones at the supercell's one k-point, which misses the band edges, and count from that functional's own valence-band top with no correction for the cell's charge, so they aren't transition levels. The nearest atoms needn't all be bonded.", "host_band_edges_on_r²SCAN's_structure_with_the_mean_potentials_aligned": {"r²SCAN": {"valence_band_top_eV": 0.0, "conduction_band_bottom_eV": 4.94}, "HSE06": {"valence_band_top_eV": -0.61, "conduction_band_bottom_eV": 5.17}}, "host_static_permittivity_in_r²SCAN_principal_values": [5.0, 5.1, 8.9], "r²SCAN": {"moments_and_shares": "within VASP's atomic spheres", "by_charge": {"+2": {"nearest_atoms_Å": {"N": [2.09, 2.11, 2.14, 2.17, 2.61]}, "largest_move_of_a_host_atom_Å": 0.65, "the_cell's_moment_μB": 0, "highest_filled_orbital": {"eV": -0.03, "percent_on_the_guest": 38}, "lowest_empty_orbital": {"eV": 1.32, "percent_on_the_guest": 59}}, "+1": {"nearest_atoms_Å": {"N": [2.19, 2.27, 2.3, 2.36, 2.6], "C": [2.63, 2.67, 2.71]}, "largest_move_of_a_host_atom_Å": 0.48, "the_cell's_moment_μB": 1, "moment_on_the_guest_μB": 0.73, "highest_filled_orbital": {"eV": 0.93, "percent_on_the_guest": 62}, "lowest_empty_orbital": {"eV": 2.36, "percent_on_the_guest": 76}}, "0": {"nearest_atoms_Å": {"C": [2.07, 2.41], "N": [2.1, 2.15]}, "largest_move_of_a_host_atom_Å": 0.34, "the_cell's_moment_μB": 0, "highest_filled_orbital": {"eV": 1.24, "percent_on_the_guest": 75}, "lowest_empty_orbital": {"eV": 4.45, "percent_on_the_guest": 34}}, "-1": {"nearest_atoms_Å": {"C": [2.11, 2.13, 2.13], "N": [2.33, 2.47]}, "largest_move_of_a_host_atom_Å": 0.45, "the_cell's_moment_μB": 1, "moment_on_the_guest_μB": 0.13, "highest_filled_orbital": {"eV": 2.47, "percent_on_the_guest": 32}, "lowest_empty_orbital": {"eV": 3.02, "percent_on_the_guest": 34}}, "-2": {"nearest_atoms_Å": {"C": [2.05, 2.06, 2.08], "N": [2.33, 2.48]}, "largest_move_of_a_host_atom_Å": 0.53, "the_cell's_moment_μB": 0, "highest_filled_orbital": {"eV": 2.4, "percent_on_the_guest": 27}, "lowest_empty_orbital": {"eV": 4.66, "percent_on_the_guest": 39}}}}, "HSE06": {"moments_and_shares": "Hirshfeld's and Voronoi's, in our DFT code", "by_charge": {"+2": {"nearest_atoms_Å": {"N": [2.07, 2.09, 2.11, 2.16]}, "largest_move_of_a_host_atom_Å": 0.65, "the_cell's_moment_μB": 0, "highest_filled_orbital": {"eV": -0.08, "percent_on_the_guest": 10}, "lowest_empty_orbital": {"eV": 2.52, "percent_on_the_guest": 47}}, "+1": {"nearest_atoms_Å": {"N": [2.2, 2.28, 2.32, 2.39, 2.59], "C": [2.64, 2.68, 2.72]}, "largest_move_of_a_host_atom_Å": 0.44, "the_cell's_moment_μB": 1, "moment_on_the_guest_μB": 0.74, "highest_filled_orbital": {"eV": 0.69, "percent_on_the_guest": 42}, "lowest_empty_orbital": {"eV": 3.69, "percent_on_the_guest": 65}}, "0": {"nearest_atoms_Å": {"C": [2.08, 2.43], "N": [2.1, 2.14]}, "largest_move_of_a_host_atom_Å": 0.32, "the_cell's_moment_μB": 0, "highest_filled_orbital": {"eV": 1.34, "percent_on_the_guest": 57}, "lowest_empty_orbital": {"eV": 5.53, "percent_on_the_guest": 16}}, "-1": {"nearest_atoms_Å": {"C": [2.03, 2.03], "N": [2.58, 2.6]}, "largest_move_of_a_host_atom_Å": 0.33, "the_cell's_moment_μB": 1, "moment_on_the_guest_μB": 0.21, "highest_filled_orbital": {"eV": 2.91, "percent_on_the_guest": 24}, "lowest_empty_orbital": {"eV": 4.23, "percent_on_the_guest": 26}}, "-2": {"nearest_atoms_Å": {"C": [2.03, 2.04, 2.07], "N": [2.3, 2.43]}, "largest_move_of_a_host_atom_Å": 0.55, "the_cell's_moment_μB": 0, "highest_filled_orbital": {"eV": 2.67, "percent_on_the_guest": 12}, "lowest_empty_orbital": {"eV": 5.61, "percent_on_the_guest": 21}}}}, "DD-RSH-CAM": {"moments_and_shares": "Hirshfeld's and Voronoi's, in our DFT code", "by_charge": {"+2": {"nearest_atoms_Å": {"N": [2.06, 2.08, 2.11, 2.18]}, "largest_move_of_a_host_atom_Å": 0.6, "the_cell's_moment_μB": 0, "highest_filled_orbital": {"eV": -0.13, "percent_on_the_guest": 1}, "lowest_empty_orbital": {"eV": 4.38, "percent_on_the_guest": 49}}, "+1": {"nearest_atoms_Å": {"N": [2.25, 2.34, 2.41, 2.48, 2.58], "C": [2.63, 2.68, 2.71]}, "largest_move_of_a_host_atom_Å": 0.32, "the_cell's_moment_μB": 1, "moment_on_the_guest_μB": 0.83, "highest_filled_orbital": {"eV": 0.28, "percent_on_the_guest": 46}, "lowest_empty_orbital": {"eV": 6.08, "percent_on_the_guest": 69}}, "0": {"nearest_atoms_Å": {"N": [2.08, 2.17], "C": [2.11, 2.46]}, "largest_move_of_a_host_atom_Å": 0.24, "the_cell's_moment_μB": 0, "highest_filled_orbital": {"eV": 1.56, "percent_on_the_guest": 57}, "lowest_empty_orbital": {"eV": 7.42, "percent_on_the_guest": 10}}, "-1": {"nearest_atoms_Å": {"C": [2.03, 2.03], "N": [2.56, 2.6]}, "largest_move_of_a_host_atom_Å": 0.32, "the_cell's_moment_μB": 1, "moment_on_the_guest_μB": 0.12, "highest_filled_orbital": {"eV": 3.27, "percent_on_the_guest": 24}, "lowest_empty_orbital": {"eV": 5.98, "percent_on_the_guest": 24}}, "-2": {"nearest_atoms_Å": {"C": [2.03, 2.04, 2.06], "N": [2.31, 2.42]}, "largest_move_of_a_host_atom_Å": 0.54, "the_cell's_moment_μB": 0, "highest_filled_orbital": {"eV": 3.13, "percent_on_the_guest": 12}, "lowest_empty_orbital": {"eV": 7.26, "percent_on_the_guest": 20}}, "-3": {"nearest_atoms_Å": {"C": [1.98, 2.08, 2.1], "N": [2.73]}, "largest_move_of_a_host_atom_Å": 0.43, "the_cell's_moment_μB": 1, "moment_on_the_guest_μB": 0.09, "highest_filled_orbital": {"eV": 3.67, "percent_on_the_guest": 24}, "lowest_empty_orbital": {"eV": 6.54, "percent_on_the_guest": 13}}, "-4": {"nearest_atoms_Å": {"C": [1.97, 2.03, 2.06], "N": [2.8]}, "largest_move_of_a_host_atom_Å": 0.44, "the_cell's_moment_μB": 0, "highest_filled_orbital": {"eV": 3.88, "percent_on_the_guest": 7}, "lowest_empty_orbital": {"eV": 7.66, "percent_on_the_guest": 6}}}}}, "structure": {"host": {"relaxed_in": "r²SCAN", "relaxed_by": "our DFT code", "cell": {"a": 5.467, "b": 13.926, "c": 4.85}, "sites": [["Si", "8b", 0.097, 0.2023, 0], ["C", "4a", 0, 0, 0.0491], ["N", "8b", 0.0282, 0.0856, 0.0553], ["N", "8b", 0.1257, 0.228, 0.6543]], "starting_structure": "a calculated one from the Materials Project"}, "defect_in_r²SCAN": {"supercell_vectors_Å": [[10.935, 0.0, 0.0], [5.467, -6.963, -7.274], [5.467, 6.963, -7.274]], "the_16_nearest_atoms_from_the_guest_by_charge_Å": {"+2": [["N", -0.17, 0.11, -2.08], ["N", -0.14, 0.15, 2.1], ["N", -2.13, -0.01, 0.08], ["N", 2.17, 0.13, 0.03], ["N", -0.92, 2.35, 0.65], ["C", -0.08, -1.1, -2.38], ["C", 2.42, -1.09, 0.03], ["C", -0.09, -1.04, 2.45], ["C", -2.69, -1.13, 0.09], ["Si", -2.35, 1.75, -0.13], ["Si", -0.7, 1.84, 2.29], ["Si", -0.7, 1.74, -2.53], ["Si", 0.36, 3.22, -0.14], ["N", 0.49, 2.76, -1.8], ["N", 1.84, 2.76, 0.64], ["N", 0.03, -2.26, -2.59]], "+1": [["N", -0.25, 0.14, -2.18], ["N", -0.26, 0.16, 2.25], ["N", 2.29, 0.14, 0.07], ["N", -2.36, 0.03, 0.11], ["N", -0.97, 2.32, 0.65], ["C", -0.17, -1.06, -2.4], ["C", 2.44, -1.08, 0.05], ["C", -0.18, -1.03, 2.5], ["Si", -2.41, 1.75, -0.14], ["Si", -0.76, 1.82, 2.29], ["C", -2.86, -1.09, 0.1], ["Si", -0.76, 1.76, -2.55], ["Si", 0.3, 3.2, -0.14], ["N", 0.43, 2.77, -1.81], ["N", 1.79, 2.76, 0.63], ["N", -0.06, -2.24, -2.58]], "0": [["C", 1.3, 1.22, 1.04], ["N", 1.69, 0.04, 1.26], ["N", -1.64, 0.08, -1.38], ["C", -1.46, 1.3, -1.42], ["Si", 1.94, -1.61, 0.86], ["N", -0.65, -2.5, -0.83], ["Si", -1.91, -1.6, -1.6], ["N", 2.1, -2.02, -0.81], ["N", 1.42, 2.44, 1.23], ["N", 0.71, -2.6, 1.61], ["Si", -0.81, -2.92, 0.85], ["N", -1.45, 2.5, -1.5], ["N", -2.03, -1.97, 1.61], ["Si", 0.86, -2.94, -1.58], ["N", -1.48, 0.01, 3.56], ["C", -1.34, 1.2, 3.53]], "-1": [["C", -0.25, -0.52, 2.03], ["C", 2.07, -0.51, 0.02], ["C", -0.3, -0.54, -2.04], ["N", -0.52, 0.7, -2.16], ["N", -0.47, 0.7, 2.33], ["N", 2.67, 0.6, 0.03], ["N", 2.33, -1.75, 0.04], ["N", -2.91, 0.73, 0.1], ["N", -0.2, -1.67, 2.55], ["N", -1.11, 2.8, 0.54], ["N", -0.25, -1.67, -2.55], ["C", -3.14, -0.46, 0.04], ["Si", -0.9, 2.31, 2.19], ["Si", -2.6, 2.37, -0.21], ["Si", -0.91, 2.28, -2.6], ["Si", 2.87, 2.23, -0.21]], "-2": [["C", -0.32, -0.66, -1.91], ["C", -0.27, -0.64, 1.94], ["C", 1.99, -0.62, 0.01], ["N", -0.59, 0.58, -2.18], ["N", -0.52, 0.57, 2.35], ["N", 2.69, 0.46, 0.01], ["N", -1.15, 2.69, 0.53], ["N", 2.36, -1.85, 0.02], ["N", -2.98, 0.64, 0.09], ["N", -0.29, -1.76, -2.53], ["N", -0.23, -1.76, 2.56], ["Si", -0.93, 2.16, 2.18], ["C", -3.18, -0.55, 0.03], ["Si", -2.63, 2.27, -0.22], ["Si", -0.95, 2.14, -2.6], ["Si", 2.84, 2.09, -0.22]]}}}, "notes": {"on all the methods": ["Charges from +4 to −4 were calculated, in a supercell of 84 atoms whose images lie 10.9 Å apart. There, at one mean-value k-point, away from Γ, VASP relaxed 213 defect structures with PBEsol, and then, with r²SCAN, the best at each charge that the defect held. A relaxation stops, often at its first step in the second functional, once it is predicted to gain under 4 meV more in the first or 8 meV in the second (16 after its first step), and that gain is counted. One that runs out of steps may have up to 50 meV left. The size correction (after Kumagai and Oba) uses a static permittivity of 5.0 to 8.9 by axis. Of the structures in PBEsol, 144 began from random places, at charges of +2, +1, 0, −1, −2 and −3, and one of these came to no usable end. An earlier best structure at each such charge was also relaxed further in PBEsol, towards a tolerance of 0.2 meV. Where PBEsol left other forms near the best there, the lowest few were relaxed in r²SCAN too. Last, 13 in PBEsol began from the best structure of a nearby charge. That stage found no clearly lower state that is counted. Since the first supercell's size can decide between close structures, two more of them, at charges of −1 and −3, were relaxed in r²SCAN in a larger one too. No clearly lower state came of that.", "Only its likeliest places and some random ones were calculated, so a lower one may have been missed.", "A guest that takes a host atom's site, and leaves that atom between the others, can count as this defect too, but the search often misses such forms. The values aren't compared with those of the two as separate defects, which may cost less.", "Only the nearest neighbours are listed, so longer bonds may be left out.", "Every value leaves out spin–orbit coupling, which in r²SCAN hardly changes the host's gap.", "The host was relaxed with its symmetry kept. On a coarser k-mesh that both codes took, VASP's gap with the supercell's PAW files differs from our DFT code's in HSE06 by +0.001 eV (+0.0%), and in DD-RSH-CAM by +0.026 eV (+0.4%).", "DD-RSH-CAM's share of exact exchange comes from the electronic permittivity in r²SCAN, and wasn't made self-consistent. Fitted to the screening in the random-phase approximation on r²SCAN's bands, its inverse range is 1.31 Å⁻¹.", "The search can still miss a lower structure. In 91 settled defects of a random sample, twelve further random starting structures at each charge that they held lowered the least energy at some Fermi level by over 0.1 eV in 11, in r²SCAN's first supercell. The median of those falls was 0.4 eV (17% of the gap), and the largest 1.9 eV. Counting unstable charges too, 27 of 424 states fell by over 0.1 eV. This record's search had one more round than was tested there, and how often that still misses a structure wasn't measured.", "To scale any error here, 0.1 eV is 1.7% of this crystal's gap in HSE06. The tests and other runs of ours that the methods' notes cite mostly used earlier builds of the programs."], "on r²SCAN": ["Aligned by the mean electrostatic potential, HSE06's valence-band top lies 0.61 eV below r²SCAN's, and its conduction-band bottom 0.23 eV above r²SCAN's, whose gap is 4.94 eV with the supercell's settings. Unless it is said below, a deep level stays put while those edges move, so its depth changes by that edge's shift.", "With r²SCAN, VASP also relaxed the states that are stable or nearly so in a larger supercell, of 168 atoms whose images lie 13.9 Å apart, and corrected them likewise. That changed their energies by −0.07 eV at +2, −0.01 eV at +1, +0.02 eV at 0, 0.00 eV at −1, 0.00 eV at −2 and −0.05 eV at −3. The results include those changes, while the structures and the relaxation that follows a capture are the first cell's. Any other charge takes the change of the nearest one that was repeated. Counting from the valence-band top, the first cell alone gave (+2/+1) at 0.96 eV; (+1/0) at 2.27 eV; (0/−2) at 4.04 eV.", "At a charge of +2, it has 4 N at 2.09 to 2.17 Å. At a charge of +1, with one unpaired electron and 77% of the atoms' spin on one Pd, it has 5 N at 2.19 to 2.60 Å and 2 C at 2.63 to 2.67 Å. At a charge of 0, it has 2 C at 2.07 to 2.41 Å, 2 N at 2.10 to 2.15 Å and 1 Si at 2.66 Å. At a charge of −1, with one unpaired electron and 75% of the atoms' spin on one Pd and five N, it has 3 C at 2.12 Å and 2 N at 2.33 to 2.47 Å. At a charge of −2, it has 3 C at 2.05 to 2.08 Å and 2 N at 2.33 to 2.48 Å.", "At a charge of −4 it or the atoms near it can rearrange, but the best such structure that was found misses being stable by 0.51 eV where it comes nearest: it has 3 C at 1.99 to 2.09 Å.", "At a charge of +1 the defect can capture an electron from the conduction-band bottom, which frees 3.48 eV. The atoms then move, by 15.6 amu^½ Å in mass-weighted distance, and give 1.30 eV to phonons, so the emission peaks at 2.17 eV. Of that relaxation, 0.26 eV is the correction for the cell's size, mostly for the ions' polarisation beyond it. The motion and its forces are only those within the cell. Any error in HSE06's gap passes into these energies. So this capture's relaxation probably includes a step from one well to another, which one pair of parabolas doesn't describe, and no phonon energy, Huang–Rhys factor, barrier or width is given. This isn't the light of a transition within Pd's own d or f shells, which wasn't calculated. The electron is taken from its band's edge, though by this method it first traps itself in this crystal, by 1.38 eV, which would lower the zero-phonon line by as much. In our tests of an earlier version of this method in GaN, emission peaks were 0.15 to 0.9 eV too low, or 4 to 26% of its gap.", "Where Pd has a partly filled d or f shell, its levels are less sure, since r²SCAN misplaces such a shell.", "With the Fermi level less than 0.41 eV above the valence-band top, or less than 0.50 eV below the conduction-band bottom, its energy is below zero, so it would form until it had pushed the Fermi level back.", "The size correction reaches 3.9 eV in the first supercell, so the energy at a charge of +3, +2, −3 and −4 is less sure. The charge −1 is stable by only 0.01 eV, which is within this method's error, so it may not be stable at all. HSE06 often makes so wide a gap too narrow, by a few tenths of an eV or, in the widest, by over 2 eV, so levels may lie further from one edge or both than is given, and one just inside the true gap may be missed. The edges' error also passes into the formation energies of charged states, and of those with a shallow or localised carrier.", "The chemical potentials rest on energies at 0 K in r²SCAN, by our DFT code, of the elements, the host and any competing phases, each relaxed within its symmetry and searched for lower magnetic states in small cells. Those phases were picked from lists of known and predicted crystals by earlier calculations and learned potentials' estimates, so one may have been missed. Unmeasured cells that seem to be only the host with a little of the guest weren't counted."], "on HSE06": ["Our DFT code then relaxed the perfect cell and nine of the defect's structures in HSE06, on the same lattice. The perfect cell's atoms moved by up to 0.01 Å, which gained 0.07 eV, and the defect's structures were given the same moves beforehand. The valence-band top and the gap of 5.78 eV are HSE06's by our DFT code for the crystal's own cell, whose atoms were relaxed likewise, but on a k-mesh and with its symmetry kept. That widened the gap by 0.01 eV.", "At each structure's end our DFT code searched for a lower electronic state, with the net spin free. The atoms were held in that search, so it can miss a state that is lower only once they have moved. For the states that count it found none more than 0.03 eV lower.", "At a charge of −1 the defect was also relaxed from the structure and spin that it has in DD-RSH-CAM, which gave the state that counts, whose gain on relaxing is from there.", "With r²SCAN, VASP also relaxed the states that are stable or nearly so in a larger supercell, of 168 atoms whose images lie 13.9 Å apart, and corrected them likewise. That changed their energies by −0.07 eV at +2, −0.01 eV at +1, +0.02 eV at 0, 0.00 eV at −1, 0.00 eV at −2 and −0.05 eV at −3. HSE06 wasn't run in that cell, and its energies at those charges are given the same changes. Any other charge takes the change of the nearest one that was repeated.", "As the Fermi level rises through the gap, the defect's charge goes from +2 to +1, then 0, then −1, then −2. (+2/+1) lies 0.88 eV above the valence-band top and 4.90 eV below the conduction-band bottom. (+1/0) lies 2.38 eV above the valence-band top and 3.40 eV below the conduction-band bottom. (0/−1) lies 4.25 eV above the valence-band top and 1.53 eV below the conduction-band bottom. (−1/−2) lies 4.28 eV above the valence-band top and 1.50 eV below the conduction-band bottom.", "Counting from the valence-band top, the study from r²SCAN's energies, in HSE06's gap of 5.77 eV on r²SCAN's structure, has (+2/+1) at 1.01 eV; (+1/0) at 2.30 eV; (0/−1) at 4.02 eV; (−1/−2) at 4.03 eV.", "At a charge of +2, it has 4 N at 2.07 to 2.16 Å. At a charge of +1, with one unpaired electron and 74% of the atoms' spin on one Pd, it has 5 N at 2.20 to 2.59 Å and 2 C at 2.64 to 2.68 Å. At a charge of 0, it has 2 C at 2.08 to 2.43 Å, 2 N at 2.10 to 2.14 Å and 1 Si at 2.65 Å. At a charge of −1, with one unpaired electron and 84% of the atoms' spin on one Pd, two C and four N, it has 2 C at 2.03 Å. At a charge of −2, it has 3 C at 2.03 to 2.07 Å and 2 N at 2.30 to 2.43 Å.", "At a charge of −4 it can rearrange, but the best such structure that was found misses being stable by 0.29 eV where it comes nearest: it has 3 C at 1.98 to 2.07 Å.", "The defect's own relaxation in HSE06 gained 0.10 eV at +3, 0.04 eV at +2, 0.03 eV at +1, 0.03 eV at 0, 0.02 eV at −1, 0.03 eV at −2, 0.02 eV at −3 and 0.02 eV at −4.", "At a charge of +1 the defect can capture an electron from the conduction-band bottom, which frees 3.40 eV. The atoms then move, by 15.4 amu^½ Å in mass-weighted distance, and give 1.30 eV to phonons, so the emission peaks at 2.11 eV. Of that relaxation, 0.27 eV is the correction for the cell's size, mostly for the ions' polarisation beyond it. The motion and its forces are only those within the cell. Any error in HSE06's gap passes into these energies. So this capture's relaxation probably includes a step from one well to another, which one pair of parabolas doesn't describe, and no phonon energy, Huang–Rhys factor, barrier or width is given. This isn't the light of a transition within Pd's own d or f shells, which wasn't calculated. This hybrid's light, as it's calculated here, wasn't checked against measurement.", "Where Pd has a partly filled d or f shell, its levels are less sure, since its starting structures and spins come from semilocal functionals, and a hybrid too can misplace such a shell.", "The charge −1 is stable by only 0.02 eV, which is within this method's error, so it may not be stable at all. HSE06 often makes so wide a gap too narrow, by a few tenths of an eV or, in the widest, by over 2 eV, so levels may lie further from one edge or both than is given, and one just inside the true gap may be missed."], "on DD-RSH-CAM": ["Our DFT code then relaxed the perfect cell and nine of the defect's structures in DD-RSH-CAM, on the same lattice. The perfect cell's atoms moved by up to 0.05 Å, which gained 0.36 eV, and the defect's structures were given the same moves beforehand. The valence-band top and the gap of 7.46 eV are DD-RSH-CAM's by our DFT code for the crystal's own cell, whose atoms were relaxed likewise, but on a k-mesh and with its symmetry kept. That widened the gap by 0.04 eV. DD-RSH-CAM's share of exact exchange falls from 100% at short range to 30% at long range, which is the inverse of the crystal's electronic permittivity, and is half way between at 0.4 Å.", "At each structure's end our DFT code searched for a lower electronic state, with the net spin free. The atoms were held in that search, so it can miss a state that is lower only once they have moved. For the states that count it found none more than 0.03 eV lower.", "At a charge of −1 the defect was also relaxed from the structure and spin that it has in HSE06, which gave no clearly lower state that it holds tightly.", "With r²SCAN, VASP also relaxed the states that are stable or nearly so in a larger supercell, of 168 atoms whose images lie 13.9 Å apart, and corrected them likewise. That changed their energies by −0.07 eV at +2, −0.01 eV at +1, +0.02 eV at 0, 0.00 eV at −1, 0.00 eV at −2 and −0.05 eV at −3. DD-RSH-CAM wasn't run in that cell, and its energies at those charges are given the same changes. Any other charge takes the change of the nearest one that was repeated.", "As the Fermi level rises through the gap, the defect's charge goes from +2 to +1, then 0, then −1, then −2, then −3, then −4. (+2/+1) lies 1.31 eV above the valence-band top and 6.15 eV below the conduction-band bottom. (+1/0) lies 3.76 eV above the valence-band top and 3.70 eV below the conduction-band bottom. (0/−1) lies 5.44 eV above the valence-band top and 2.02 eV below the conduction-band bottom. (−1/−2) lies 5.65 eV above the valence-band top and 1.81 eV below the conduction-band bottom. (−2/−3) lies 6.75 eV above the valence-band top and 0.71 eV below the conduction-band bottom. (−3/−4) lies 7.02 eV above the valence-band top and 0.44 eV below the conduction-band bottom.", "Counting from the valence-band top, the study from r²SCAN's energies, in HSE06's gap of 5.8 eV, has (+2/+1) at 1.01 eV; (+1/0) at 2.30 eV; (0/−1) at 4.02 eV; (−1/−2) at 4.03 eV. That puts (+2/+1) 4.76 eV, (+1/0) 3.48 eV, (0/−1) 1.75 eV and (−1/−2) 1.74 eV below HSE06's conduction-band bottom.", "At a charge of +2, it has 4 N at 2.06 to 2.18 Å. At a charge of +1, with one unpaired electron and 82% of the atoms' spin on one Pd, it has 5 N at 2.25 to 2.58 Å and 3 C at 2.63 to 2.71 Å. At a charge of 0, it has 2 N at 2.08 to 2.17 Å and 2 C at 2.11 to 2.46 Å. At a charge of −1, with one unpaired electron and 85% of the atoms' spin on two C, four N and one Pd, it has 2 C at 2.03 Å. At a charge of −2, it has 3 C at 2.03 to 2.06 Å and 2 N at 2.31 to 2.42 Å.", "The defect's own relaxation in DD-RSH-CAM gained 0.30 eV at +3, 0.16 eV at +2, 0.19 eV at +1, 0.10 eV at 0, 0.52 eV at −1, 0.13 eV at −2, 0.10 eV at −3 and 0.10 eV at −4.", "At a charge of 0 the defect can capture a hole from the valence-band top, which frees 3.76 eV. The atoms then move, by 15.1 amu^½ Å in mass-weighted distance, and give 1.69 eV to phonons, so the emission peaks at 2.08 eV. Of that relaxation, 0.27 eV is the correction for the cell's size, mostly for the ions' polarisation beyond it. The motion and its forces are only those within the cell. Any error in DD-RSH-CAM's gap passes into these energies. So this capture's relaxation probably includes a step from one well to another, which one pair of parabolas doesn't describe, and no phonon energy, Huang–Rhys factor, barrier or width is given. This isn't the light of a transition within Pd's own d or f shells, which wasn't calculated. This hybrid's light, as it's calculated here, wasn't checked against measurement.", "Where Pd has a partly filled d or f shell, its levels are less sure, since its starting structures and spins come from semilocal functionals, and a hybrid too can misplace such a shell.", "The charge −1 is stable by only 0.10 eV, which is within this method's error, so it may not be stable at all. In the study in r²SCAN, the last electron at a charge of −3 and −4 is bound hardly more deeply, if at all, than one that traps itself in the perfect crystal, which gains 1.38 eV with its self-interaction avoided. So it may belong or pass to the host, and those charges may not be stable."]}, "run_times": ["HSE06 single point, with a search for lower states, in our DFT code, 2 runs (84 to 85 atoms): 254 to 262 s each on 8 vCPUs (AMD EPYC, Intel Xeon).", "HSE06 relaxation, with a search for lower states, in our DFT code, 11 runs (84 to 85 atoms): 236 to 3,210 s each on 8 vCPUs (AMD EPYC, Intel Xeon).", "HSE06 band edges of the host in our DFT code (14 atoms): 15 s on 16 vCPUs (AMD EPYC).", "HSE06 relaxation of the host's own cell in our DFT code (14 atoms): 46 s on 8 vCPUs (Intel Xeon).", "HSE06 band edges of the host in our DFT code (14 atoms): 40 s on 8 vCPUs (AMD EPYC).", "DD-RSH-CAM single point, with a search for lower states, in our DFT code, 2 runs (84 to 85 atoms): 283 to 1,454 s each on 8 vCPUs (AMD EPYC, Intel Xeon).", "DD-RSH-CAM relaxation, with a search for lower states, in our DFT code, 11 runs (84 to 85 atoms): 471 to 8,083 s each on 8 vCPUs (AMD EPYC, Intel Xeon).", "DD-RSH-CAM band edges of the host in our DFT code (14 atoms): 22 s on 16 vCPUs (AMD EPYC).", "DD-RSH-CAM relaxation of the host's own cell in our DFT code (14 atoms): 86 s on 8 vCPUs (AMD EPYC).", "DD-RSH-CAM band edges of the host in our DFT code (14 atoms): 120 s on 8 vCPUs (Intel Xeon).", "HSE06 single point of a reference in our DFT code (1 atoms): 34 s on 8 vCPUs (Intel Xeon).", "r²SCAN single point, with a search for lower states, in our DFT code, 6 runs (84 to 85 atoms): 35 to 240 s each on 8 vCPUs (AMD EPYC, Intel Xeon).", "r²SCAN single point of a reference in our DFT code (1 atoms): 3 s on 8 vCPUs (AMD EPYC).", "G₀W₀ of the host in our DFT code (14 atoms): 20 s on 16 vCPUs (Intel Xeon).", "G₀W₀ of a doped supercell in our DFT code, 3 runs (85 atoms): 48 to 191 s each on 16 vCPUs (AMD EPYC)."]}